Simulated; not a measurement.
{"formula": "Mg4PtAg2", "space_group": "R-3m", "property": "Bader charges", "method": {"name": "r²SCAN, with Bader's analysis of the density", "program": "our DFT code", "known_error": "In our tests on over 100 crystals, our DFT code's and VASP's mean charges of an element differed by 0.01 e in the median, and by about 0.3 e at most, in perchlorates, where our DFT code's match a calculation with all the electrons."}, "notes": ["Sites are numbered by element in the order of the structure's list, and are given only where an element's atoms differ by 0.05 e or more.", "A Bader charge is not an oxidation state: in a salt it's usually smaller, and in an alloy it also counts how the atoms share the space.", "Our own script averages the atoms' charges, and gives any maximum of the density on a bond between two like atoms of a non-metal or metalloid to those atoms.", "Electrons between the atoms, as in an electride, count as an atom's unless the density has a maximum there.", "The values leave out spin–orbit coupling."], "structure": {"cell": {"a": 4.549, "c": 22.23}, "sites": [["Mg", "6c", 0, 0, 0.1257], ["Mg", "6c", 0, 0, 0.3747], ["Pt", "3a", 0, 0, 0], ["Ag", "6c", 0, 0, 0.2524]], "relaxed_in": "r²SCAN", "starting_structure": "a calculated one from the Alexandria database"}, "values": {"mean_charges_e": {"Mg": 1.53, "Pt": -2.44, "Ag": -1.84}, "charges_of_unlike_sites_e": {"Mg1": 1.48, "Mg2": 1.57}, "mean_basin_volumes_Å3": {"Mg": 7.0, "Pt": 32.7, "Ag": 36.1}}, "ground_state": {"method": "r²SCAN", "program": "our DFT code", "energy_above_hull_meV_per_atom": 71, "magnetic_order": "none"}, "run_times": {"this_property": ["Our DFT code, r²SCAN single point with Bader charges (7 atoms, 864 k-points): 25 s on 4 vCPUs (Intel Xeon)."]}}